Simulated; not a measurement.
{"formula": "C", "space_group": "P6_3/mmc", "property": "the elastic constants, and the bulk, shear and Young's moduli", "method": {"name": "small strains, starting from the crystal as relaxed in rev-vdW-DF2", "program": "VASP 6.6.1", "run_in": "rev-vdW-DF2", "as_run": ["VASP strained the relaxed crystal, in rev-vdW-DF2."], "by_quantity": ["bulk modulus: rev-vdW-DF2, Hill's mean"], "in_general": "The cell is strained slightly along each independent direction, its atoms are relaxed, and the elastic constants are read from the stresses, in the ground state's own method and magnetic order. The moduli are Hill's means for a dense polycrystal at 0 K. They say how a perfect crystal gives at first, and nothing of when it yields or breaks. Our DFT code, VASP or ABINIT gives the forces and stresses, and our own scripts fit the constants to them. Outside our DFT code they also relax the atoms, and they correct VASP's stress for its cutoff."}, "notes": ["VASP strained the relaxed crystal, in rev-vdW-DF2."], "caution": "Some of these results are doubtful; see the notes after them.", "values": {"bulk_modulus_in_GPa": 158, "shear_modulus_in_GPa": 113, "Young's_modulus_in_GPa": 274}, "structure": {"cell": {"a": 2.465, "c": 6.654}, "sites": [["C", "2b", 0, 0, 0.25], ["C", "2c", "1/3", "2/3", 0.25]], "relaxed_in": "rev-vdW-DF2", "starting_structure": "a measured one from the Crystallography Open Database"}, "notes_on_the_results": {"notes": ["Elastic constants in GPa (atoms relaxed under strains of about 1%, x along a and y in the plane of a and b): C₁₁ = 1056, C₁₂ = 192, C₁₃ = −4.1, C₃₃ = 38.3, C₄₄ = 3.3.", "A polycrystal, by Hill's mean: bulk modulus 158 GPa, shear modulus 113 GPa, Young's modulus 274 GPa, Poisson's ratio 0.21. The crystal is so anisotropic that the mean is only a rough guide, since Reuss's and Voigt's bounds put the bulk modulus between 35.7 and 280 GPa and the shear modulus between 7.7 and 219 GPa."]}, "run_times": {"this_calculation": ["The learned potential PET-OMat, finite-difference Hessian to precondition DFT's relaxation, 4 runs (4 atoms): 1 to 10 s each on 4 vCPUs (AMD EPYC), summing to 21 s.", "VASP, rev-vdW-DF2 relaxation in a fixed cell for the elastic constants, 4 runs (4 atoms, 9,900 k-points): from 44 s (1 step) to 4.8 min (4 steps) on 16 vCPUs (Intel Xeon), summing to 9.3 min.", "Together these used 2.5 vCPU-hours."]}}